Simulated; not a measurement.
{"formula": "PdCuGa2", "space_group": "P4/mmm", "property": "Bader charges", "method": {"name": "r²SCAN, with Bader's analysis of the density", "program": "our DFT code", "known_error": "In our tests on over 100 crystals, our DFT code's and VASP's mean charges of an element differed by 0.01 e in the median, and by about 0.3 e at most, in perchlorates, where our DFT code's match a calculation with all the electrons."}, "notes": ["A Bader charge is not an oxidation state: in a salt it's usually smaller, and in an alloy it also counts how the atoms share the space.", "Our own script averages the atoms' charges, and gives any maximum of the density on a bond between two like atoms of a non-metal or metalloid to those atoms.", "Electrons between the atoms, as in an electride, count as an atom's unless the density has a maximum there."], "values": {"mean_charges_e": {"Pd": -0.58, "Cu": -0.12, "Ga": 0.35}, "mean_basin_volumes_Å3": {"Pd": 16.8, "Cu": 12.8, "Ga": 13.1}}, "structure": {"cell": {"a": 3.115, "c": 5.749}, "sites": [["Pd", "1a", 0, 0, 0], ["Cu", "1b", 0, 0, 0.5], ["Ga", "2h", 0.5, 0.5, 0.2585]], "relaxed_in": "r²SCAN", "starting_structure": "a calculated one from the Alexandria database"}, "ground_state": {"method": "r²SCAN", "program": "our DFT code", "energy_above_hull_meV_per_atom": 98, "magnetic_order": "none"}, "run_times": {"this_property": ["Our DFT code, r²SCAN single point with Bader charges (4 atoms, 3,600 k-points): 33 s on 4 vCPUs (Intel Xeon)."]}}